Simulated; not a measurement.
{"formula": "CuScSnTeSe2", "space_group": "Cmcm", "property": "Bader charges", "method": {"name": "r²SCAN, with Bader's analysis of the density", "program": "our DFT code", "known_error": "In our tests on over 100 crystals, our DFT code's and VASP's mean charges of an element differed by 0.01 e in the median, and by about 0.3 e at most, in perchlorates, where our DFT code's match a calculation with all the electrons."}, "notes": ["A Bader charge is not an oxidation state: in a salt it's usually smaller, and in an alloy it also counts how the atoms share the space.", "Our own script averages the atoms' charges, and gives any maximum of the density on a bond between two like atoms of a non-metal or metalloid to those atoms.", "The values leave out spin–orbit coupling.", "The remaining notes are on the crystal's structure and ground state.", "r²SCAN puts Cu's and Ag's filled d levels too high, so such a compound's gap is typically 0.6 to 1.1 eV too narrow, and can close."], "values": {"mean_charges_e": {"Cu": 0.21, "Sc": 1.75, "Sn": 0.94, "Te": -0.84, "Se": -1.03}, "mean_basin_volumes_Å3": {"Cu": 13.8, "Sc": 11.3, "Sn": 23.9, "Te": 34.7, "Se": 30.4}}, "structure": {"cell": {"a": 3.977, "b": 13.568, "c": 10.701}, "sites": [["Cu", "4c", 0, 0.4671, 0.25], ["Sc", "4a", 0, 0, 0], ["Sn", "4c", 0, 0.7875, 0.25], ["Te", "4c", 0, 0.0924, 0.25], ["Se", "8f", 0, 0.3685, 0.061]], "relaxed_in": "r²SCAN", "starting_structure": "a calculated one from the Open Quantum Materials Database"}, "ground_state": {"method": "r²SCAN", "program": "our DFT code", "energy_above_hull_meV_per_atom": 110, "magnetic_order": "none"}, "run_times": {"this_property": ["Our DFT code, r²SCAN single point with Bader charges (12 atoms, 324 k-points): 19 s on 16 vCPUs (AMD EPYC)."]}}